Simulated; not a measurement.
{"formula": "YbNi4Cd", "space_group": "F-43m", "property": "Bader charges", "method": {"name": "r²SCAN, with Bader's analysis of the density", "program": "our DFT code", "known_error": "In our tests on over 100 crystals, our DFT code's and VASP's mean charges of an element differed by 0.01 e in the median, and by about 0.3 e at most, in perchlorates, where our DFT code's match a calculation with all the electrons."}, "notes": ["A Bader charge is not an oxidation state: in a salt it's usually smaller, and in an alloy it also counts how the atoms share the space.", "Our own script averages the atoms' charges, and gives any maximum of the density on a bond between two like atoms of a non-metal or metalloid to those atoms.", "The values leave out spin–orbit coupling.", "The remaining notes are on the crystal's structure and ground state.", "r²SCAN binds trivalent Yb too weakly, by about 0.6 eV for each Yb atom beyond its usual error, and divalent YbCl₂ by 0.4, in our tests against measurement. It also puts Yb's filled 4f levels too high, which narrows the gap of a compound of divalent Yb or closes it.", "r²SCAN can give a metal moments that are too large, or that the real one lacks, and can choose the wrong order."], "caution": "Some of these results are doubtful; see the notes after them.", "structure": {"cell": {"a": 6.938}, "sites": [["Yb", "4a", 0, 0, 0], ["Ni", "16e", 0.6243, 0.6243, 0.6243], ["Cd", "4c", 0.25, 0.25, 0.25]], "relaxed_in": "r²SCAN", "starting_structure": "a calculated one from the Materials Project"}, "values": {"mean_charges_e": null}, "ground_state": {"method": "r²SCAN", "program": "our DFT code", "energy_above_hull_meV_per_atom": 0, "magnetic_order": "antiferromagnetic"}, "notes_on_the_results": {"notes": ["A run for this analysis departs from the ground state's: a moment differs by 0.94 μB. So one of the two isn't converged, or they are in different states. For that reason its figures, which follow, don't count as the crystal's values.", "Bader charges, in e, as each element's mean: Yb +1.41, Ni −0.38 and Cd +0.11.", "The atoms' regions have mean volumes, in Å³, of: Yb 13.6, Ni 13.2 and Cd 16.9."]}, "run_times": {"this_property": ["Our DFT code, r²SCAN single point with Bader charges (12 atoms, 512 k-points, spin-polarised): 12 min on 16 vCPUs (AMD EPYC)."]}}